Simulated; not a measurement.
{"formula": "Li2PtH6", "space_group": "Fm-3m", "property": "point defect", "of": {"defect": "Li on Pt's site"}, "method": {"name": "r²SCAN supercell at one k-point, searched from several starting structures in PBEsol, corrected for its size, and set against HSE06's band edges", "program": "VASP 6.6.1, with our DFT code for the band edges and the permittivity, and pydefect 0.10.1 for the correction"}, "notes": ["The band edges are HSE06's, by our DFT code, 3.9 eV apart. Aligned by the mean electrostatic potential, HSE06's valence-band top lies 0.37 eV below r²SCAN's, and its conduction-band bottom 0.23 eV above r²SCAN's, whose gap is 3.30 eV with the supercell's settings. These values leave out spin–orbit coupling, which narrows the ground state's gap by 0.06 eV. Unless it is said below, a deep level stays put while those edges move, so its depth changes by that edge's shift.", "This Li has no valence electron left to give once the defect's charge is −3, so at −1 the further holes are on the host's atoms. Only the nearest neighbours are listed, so longer bonds may be left out.", "The remaining notes are on the crystal's structure and ground state.", "The gap in r²SCAN is typically 20 to 30% too narrow, by our tests."], "caution": "Some of these results are doubtful; see the notes after them.", "structure": {"cell": {"a": 6.692}, "sites": [["Li", "8c", 0.25, 0.25, 0.25], ["Pt", "4a", 0, 0, 0], ["H", "24e", 0.2436, 0, 0]], "relaxed_in": "r²SCAN", "starting_structure": "a calculated one from the Materials Project"}, "values": {"stable_charges": null, "transition_levels": null, "formation_energy_with_fermi_level_at_valence_band_top_eV": null, "formation_energy_with_fermi_level_in_mid_gap_eV": null}, "ground_state": {"method": "r²SCAN", "program": "our DFT code", "energy_above_hull_meV_per_atom": 0, "magnetic_order": "none"}, "notes_on_the_results": {"notes": ["Charges from +1 to −3 were calculated, in a supercell of 72 atoms whose images lie 9.5 Å apart. There, at one mean-value k-point, away from Γ, VASP relaxed 15 defect structures with PBEsol, and then, with r²SCAN, the best at each charge that the defect held. A relaxation stops, often at its first step in the second functional, once it is predicted to gain under 4 meV more in the first or 8 meV in the second, and that gain is counted. One that runs out of steps may have up to 50 meV left. The size correction (after Kumagai and Oba) uses a static permittivity of 12.3.", "The defect's levels aren't settled, since at a charge of +1, 0 and −1 the whole cell rearranged. Started from the same rearrangement, the perfect supercell gains nothing that matters in PBEsol, so the rearrangement is the defect's own, and reaches too far for this cell.", "The study goes on without counting those runs of the defect, so none of the numbers below is settled. That leaves no calculated state at a charge of +1, though one there may be stable. It may lie far lower, so any formation energy below may be far too high, and any charge beyond those that were calculated is a guess. As the Fermi level rises through the gap, the defect's charge goes from 0 to −1. (0/−1) lies 2.52 eV above the valence-band top and 1.38 eV below the conduction-band bottom.", "At a charge of −1, it has 6 H at 1.70 to 1.95 Å, where Pt had 6 H at 1.63 Å, and one H atom has moved 1.3 Å off its site, and two H have formed a bond of 0.79 Å. At a charge of 0, with one unpaired electron and 49% of the atoms' spin on one H, it has 5 H at 1.65 to 1.86 Å, where Pt had 6 H at 1.63 Å (of which 1 H is now 2.09 Å away), and 2 H atoms have moved 1.1 to 1.4 Å off their sites, and two H have formed a bond of 0.80 Å.", "Formation energy, not settled: 4.51 eV with the Fermi level in mid-gap (4.51 eV at the valence-band top and 3.12 eV at the conduction-band bottom), with chemical potentials, counted from the elements at 0 K, of −0.74 eV for Li and −1.14 eV for Pt, in equilibrium with solid Li₂PtH₄ from our own calculations and solid LiH from the Materials Project. By these energies the crystal can't form from H₂ at 1000 K and 1 bar (−0.71 eV for H), so the growth that needs the least of that gas is taken, whether or not it is the best. Under the conditions that favour it least, it costs 1.37 eV more.", "At a charge of −1 the defect can capture a hole from the valence-band top, which frees 2.52 eV. Its luminescence isn't settled, since its levels aren't, so these numbers are only for information. The atoms then move, by 6.9 amu^½ Å in mass-weighted distance, and give 1.33 eV to phonons, so the emission peaks at 1.18 eV. Of that relaxation, 0.45 eV is the correction for the cell's size, mostly for the ions' polarisation beyond it. The motion and its forces are only those within the cell. By the forces that set off that motion, the phonons' mean energy is 80 meV, and so the Huang–Rhys factor is 17. That makes the band 0.77 eV wide at half its height in the cold, and 0.81 eV at 300 K. The two states' parabolas cross 0.26 eV up, which is the classical barrier to capture without light. Any error in HSE06's gap passes into these energies.", "At a charge of +1, 0 and −1 at least one starting structure didn't settle, or rearranged the whole cell, and is left out. Not every starting structure settled in the search for a distortion that traps a hole at a charge of −1, so a lower state at a charge of 0 may have been missed.", "These further numbers aren't settled. States at a charge of +1, 0 and −1 aren't counted, since the whole cell rearranged. If they are counted, then by r²SCAN's own states, at +1, 0, −1, −2 and −3, (+1/−1) lies 0.29 eV below the conduction-band bottom, and the uncounted state at a charge of 0 misses being stable by 1.07 eV. The formation energy in mid-gap is then 1.26 eV, under the conditions of growth that favour the defect most. At a charge of 0 the search for a trapped hole found one that is bound by 2.97 eV, but without the hole that structure relaxes in PBEsol to 0.48 eV below the counted one at −1."], "on_the_method": {"known_error": "This sort of defect wasn't checked systematically, but donors' levels deeper than 0.1 eV were 0.4 eV from measured ones on average, and anion vacancies' 0.6 eV; formation energies were 0.5 eV off for Schottky and Frenkel pairs, nearly all in halides, and a like calculation of neutral oxygen vacancies was 0.8 eV off."}}, "run_times": {"this_property": ["Our DFT code, HSE06 single point with band energies (9 atoms, 4×4×4 k-mesh, bands at 2 k-points): 4 s on 16 vCPUs (Intel Xeon).", "Our DFT code, r²SCAN single point with band energies (9 atoms, 6×6×6 k-mesh, bands at 4 k-points): 3 s on 4 vCPUs (AMD EPYC).", "Our DFT code, r²SCAN DFPT Γ-point phonons, permittivity and Born charges with their ground state (9 atoms, 5×5×5 k-mesh, 6×6×6 k-mesh for the field's response in a reduced basis, 10×10×10 k-mesh for the sum of the electric susceptibility): 71 s on 4 vCPUs (Intel Xeon).", "pydefect, finite-size charge corrections, 35 runs: 2 to 4 s each on 4 vCPUs (AMD EPYC), summing to 89 s.", "Its runs, timed or not, include those on the perfect crystal, and any on an element, but not those behind its hull of competing phases."]}}